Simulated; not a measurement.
{"formula": "MgTi2C", "space_group": "P6_3/mmc", "property": "relaxed structure and formation energy", "method": {"name": "r²SCAN", "program": "dft", "known_error": "On alloys and other crystals with few anions or none in our tests, it missed measured formation enthalpies by 0.05 eV per atom and volumes by 1.5% on average. Its competing phases and elements may have used any of our builds. Put on one zero, their energies agreed within 0.13 meV per atom in nine of ten, but about one magnetic run in fifty ended in another state."}, "notes": ["A learned potential took the relaxation's first steps, and DFT finished it. No distortion of lower symmetry was looked for, except any that an order of spins or orbitals brings, so the crystal may be unstable against one.", "The hull is built from a list of measured and predicted phases of these elements, in the same method. Most of those were relaxed by a learned potential and then loosely by DFT, which in a few left the potential's cell as it was.", "In our tests the cohesive energies of 22 transition metals missed by 0.4 eV per atom on average, and a compound carries its elements' errors in proportion.", "The states at the Fermi level are averaged over about 0.1 eV.", "The formation energy is relative to hcp Mg, ω-Ti (lower in r²SCAN than its usual form) and graphite."], "caution": "Some of these results are doubtful; see the notes after them.", "structure": {"cell": {"a": 3.092, "c": 14.948}, "sites": [["Mg", "2c", "1/3", "2/3", 0.25], ["Ti", "4f", "1/3", "2/3", 0.5751], ["C", "2a", 0, 0, 0]], "relaxed_in": "r²SCAN", "before_relaxation": {"source": "a calculated one, made by putting other elements into a structure from the Materials Project or the Crystallography Open Database and relaxing it with the learned potential PET-OMat", "space_group": "P6_3/mmc", "cell": {"a": 3.1, "c": 14.894}, "sites": [["Mg", "2c", "1/3", "2/3", 0.25], ["Ti", "4f", "1/3", "2/3", 0.5754], ["C", "2a", 0, 0, 0]]}}, "values": {"formation_energy_eV_per_atom": -0.535, "energy_above_hull_meV_per_atom": 30, "cohesive_energy_eV_per_atom": 5.21, "band_gap_eV": 0.0, "states_at_fermi_level_per_eV_per_atom": 0.63, "unenhanced_sommerfeld_coefficient_mJ_per_K2_per_mol_of_atoms": 1.49, "density_g_per_cm3": 3.54, "volume_Å3_per_atom": 15.47, "magnetic_order": "none", "dimensions_of_bonding": 3, "is_polar": false, "nearest_neighbours_Å": {"Ti–C": 2.11, "Mg–Mg": 3.09}, "neighbours": {"Mg": "6 Mg at 3.09 Å and 6 Ti at 3.17 Å [anticuboctahedron]", "Ti": "3 C at 2.11 Å, 9 Ti (3 at 2.87 and 6 at 3.09 Å) and 3 Mg at 3.17 Å", "C": "6 Ti at 2.11 Å [CTi₆ octahedron, angles 86 to 94°]"}, "lowest_mixture_of_other_formulas": [{"formula": "Ti3C2", "space_group": "Fddd", "share_of_atoms": 0.625, "formation_energy_eV_per_atom": -0.903, "structure_is_from": "Alexandria"}, {"formula": "Mg", "share_of_atoms": 0.25}, {"formula": "Ti", "share_of_atoms": 0.125}], "energy_above_that_mixture_meV_per_atom": 30}, "notes_on_the_results": {"notes": ["Through its 3 C, Ti shares edges with 3 Ti, and corners with 9 Ti (Ti–C–Ti 94 to 180°). That count leaves out Mg.", "Another structure of this formula, one from Alexandria in space group R-3m, lies 14 meV per atom below the crystal. That structure has a formation energy of −0.549 eV per atom and 15.3 Å³ per atom, and is listed with 4 atoms in its primitive cell. On its own mesh of k-points, that structure's gap is zero in r²SCAN.", "No lower state came from starting with parallel or opposed spins."]}, "run_times": {"relaxation_and_ground_state": ["r²SCAN single point, 10 runs (8 atoms): from 6 s (363 k-points, light settings) to 20 s (363 k-points, spin-polarised, light settings) on 4 vCPUs (Intel Xeon), summing to 2.1 min.", "r²SCAN single point, 2 runs (16 atoms, 216 k-points, spin-polarised, light settings): 11 s each on 16 vCPUs (Intel Xeon).", "r²SCAN relaxation (8 atoms, 432 k-points, 7 steps): 13 s on 4 vCPUs (Intel Xeon).", "r²SCAN single point with band energies (8 atoms, 507 k-points, bands at 164 k-points): 15 s on 4 vCPUs (Intel Xeon).", "Together these used 16 vCPU-minutes."]}}